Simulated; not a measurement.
{"material": "LaTe2", "space_group": "Pma2 (28)", "method": "Plane-wave PAW DFT in our DFT code, on a perfect, fully ordered crystal, which may really be disordered, or stable only at another pressure or temperature. The main method, r²SCAN, relaxed it at 0 K within its space group, and searched its primitive cell for a lower electronic or magnetic state. Its Fermi surface is in r²SCAN, PBEsol, LAK (the meta-GGA of Lebeda, Aschebrock and Kümmel), HSE06 and r²SCAN with spin–orbit coupling, all from that structure and any moments, with no further search. Spin–orbit coupling is left out unless it's named. The interpolated bands were cut into sheets at a row of energies, for a thermal mean at 295 K, and Chambers's formula was summed over the electrons' semiclassical orbits on them, without magnetic breakdown. Except in any section on phonons, the scattering isn't calculated. Every state is assumed to have either the same mean free path λ or the same relaxation time, whose size then cancels from the weak-field Hall coefficient. In PBEsol and r²SCAN with spin–orbit coupling the sheets are the program's coarser ones, since the run with the usual ones failed. The Hall tensors for assumed scattering in r²SCAN, PBEsol, LAK, HSE06 and r²SCAN with spin–orbit coupling, at 295 and 0 K, and any bands' parts of them, come instead from further runs, in which our own code summed the weak-field limit of Chambers's formula over the sheets' triangles, with no orbits. Those sheets were cut at the usual accuracy.", "definitions": "The Hall tensor R is that of E = (R B) × J, and is negative for electrons. Its mean is a third of its trace. The Hall density is 1/|eR|, from that mean, and counts the carriers only for a single round pocket. ρλ is the resistivity times an equal path, and its mean is that of the mean conductivity. The Hall mobility is the size of the mean R over the mean resistivity, so in an anisotropic metal it mixes directions. It's left out where the anisotropy is extreme, or puts it above the mobility for every choice of axes. The ballistic conductance is per area of the named plane. x lies along a, y in the plane of a and b, and z at right angles to both.", "tests": "Our tests, as shares of a Hall tensor's largest component (or of 0.5e-10 m³/C, if that is more), for assumed scattering: in the main method, finer meshes and sheets moved about 4,000 metals' tensors at 0 K by a median 0.3%, about one in 100 by over 10%, and the worst by 56%. Our own sum over the triangles stands in for the orbits where the usual sheets failed, where ρλ differs over tenfold between directions, or where the tensors at 0 and 295 K lie very far apart. In PBEsol, VASP with BoltzTraP2 repeated 131 cells of up to 8 atoms within a median 2.5% for equal paths and 5% for equal times, though a tenth were over about 20% off, and the worst 73%. The finer settings moved the mean transverse magnetoresistance at 100 T nm by a median 0.3% of itself and up to 20%, where it's over 0.001%. HSE06's k-mesh is twice as coarse as the others', and neither it nor the phonons' meshes were tested.", "lab_check": "Our Hall coefficients missed their lab check, which was fixed beforehand for equal paths. In 15 nonmagnetic compounds at room temperature, two of them silicides and none an aluminide, the main method's differed from the measured ones by a median 59%, with one sign wrong, and 5 of 14 elements' signs were wrong too. For equal times the compounds' differed by 57%, with no sign wrong. With the phonons' own scattering they differed by 39%, with no sign wrong, in the 14 that gave a value. Most of the measurements are of films or were read off figures, and three doubtful ones were left out. Other studies of three of our worst misses, which we looked for only afterwards, differ from those used by up to tenfold and lie nearer to ours, so these figures may overstate our errors up to twofold.", "series": ["The La–Te system: Hall coefficients"], "doubts": ["Dispersion may matter to its structure, and was left out, so any weakly bound layers or chains may lie too far apart.", "Some of these results are doubtful; see the notes after them."], "with_the_phonons'_scattering": "Its phonons weren't calculated, so its stability is unchecked too.", "Hall_coefficient_at_295_K_for_assumed_scattering_1e-10_m3_C": {"r²SCAN": {"equal_mean_free_paths": {"field along a": -1130.0, "field along b": -641.0, "field along c": 442.0, "mean": -444.0}, "equal_relaxation_times": {"field along a": -720.0, "field along b": -357.0, "field along c": 94.1, "mean": -327.0}}, "PBEsol": {"equal_mean_free_paths": {"field along a": -188.0, "field along b": -106.0, "field along c": 79.5, "mean": -71.5}, "equal_relaxation_times": {"field along a": -128.0, "field along b": -64.9, "field along c": 15.0, "mean": -59.2}}, "LAK": {"equal_mean_free_paths": {"field along a": -1390.0, "field along b": -769.0, "field along c": 561.0, "mean": -532.0}, "equal_relaxation_times": {"field along a": -880.0, "field along b": -436.0, "field along c": 129.0, "mean": -396.0}}, "HSE06": {"equal_mean_free_paths": {"field along a": -2250.0, "field along b": -1240.0, "field along c": 809.0, "mean": -894.0}, "equal_relaxation_times": {"field along a": -1530.0, "field along b": -755.0, "field along c": 134.0, "mean": -717.0}}, "r²SCAN with spin–orbit coupling": {"equal_mean_free_paths": {"field along a": -803.0, "field along b": -473.0, "field along c": 336.0, "mean": -313.0}, "equal_relaxation_times": {"field along a": -556.0, "field along b": -285.0, "field along c": 27.6, "mean": -271.0}}}, "its_mean_for_equal_paths": {"sign": "All 5 methods with a value have it negative, though they share that assumption.", "range_across_methods_1e-10_m3_C": 822.0, "as_percent_of_their_mean_size": 180.0}, "from_that_mean": {"r²SCAN": {"sign": "as of electrons", "Hall_density_1e22_per_cm3": 0.0141, "Hall_density_per_atom": 0.00459, "Hall_mobility_for_each_nm_of_path_cm2_V_s": 8.46}, "PBEsol": {"sign": "as of electrons", "Hall_density_1e22_per_cm3": 0.0873, "Hall_density_per_atom": 0.0285, "Hall_mobility_for_each_nm_of_path_cm2_V_s": 5.28}, "LAK": {"sign": "as of electrons", "Hall_density_1e22_per_cm3": 0.0117, "Hall_density_per_atom": 0.00382, "Hall_mobility_for_each_nm_of_path_cm2_V_s": 8.25}, "HSE06": {"sign": "as of electrons", "Hall_density_1e22_per_cm3": 0.00698, "Hall_density_per_atom": 0.00228, "Hall_mobility_for_each_nm_of_path_cm2_V_s": 9.43}, "r²SCAN with spin–orbit coupling": {"sign": "as of electrons", "Hall_density_1e22_per_cm3": 0.0199, "Hall_density_per_atom": 0.0065, "Hall_mobility_for_each_nm_of_path_cm2_V_s": 7.24}}, "by_band_in_r²SCAN_for_equal_paths": {"about": "The bands near the Fermi level, upwards in energy, but for those with next to no part. Two that a screw axis sticks together on a face of the zone count as one.", "bands": [{"percent_of_the_conductivity": 9.1, "part_of_the_mean_Hall_coefficient_1e-10_m3_C": 106.0}, {"percent_of_the_conductivity": 58.1, "part_of_the_mean_Hall_coefficient_1e-10_m3_C": 125.0}, {"percent_of_the_conductivity": 32.6, "part_of_the_mean_Hall_coefficient_1e-10_m3_C": -672.0}, {"percent_of_the_conductivity": 0.2, "part_of_the_mean_Hall_coefficient_1e-10_m3_C": -2.94}]}, "magnetoresistance": {"about": "The rise of the resistivity in a field, in % and to no finer than 0.001, for equal paths. It depends only on the field times the path. A mean is over fields and currents along x, y and z. These values have no lab check.", "transverse_mean": {"r²SCAN": {"100 T nm": 8.0, "1000 T nm": 200.0}, "PBEsol": {"100 T nm": 4.8, "1000 T nm": 110.0}, "LAK": {"100 T nm": 8.3, "1000 T nm": 210.0}, "HSE06": {"100 T nm": 8.4, "1000 T nm": 230.0}, "r²SCAN with spin–orbit coupling": {"100 T nm": 7.2, "1000 T nm": 180.0}}, "longitudinal_mean": {"r²SCAN": {"100 T nm": 0.27, "1000 T nm": 2.7}, "PBEsol": {"100 T nm": 0.24, "1000 T nm": 2.2}, "LAK": {"100 T nm": 0.24, "1000 T nm": 2.5}, "HSE06": {"100 T nm": 0.068, "1000 T nm": 0.76}, "r²SCAN with spin–orbit coupling": {"100 T nm": 0.31, "1000 T nm": 3.5}}, "in_r²SCAN_at_100_T_nm": {"field along x": {"current along x": 0.22, "current along y": 0.39, "current along z": 2.1}, "field along y": {"current along x": 0.55, "current along y": 0.41, "current along z": 2.7}, "field along z": {"current along x": 25.0, "current along y": 17.0, "current along z": 0.19}}}, "Fermi_surface": {"r²SCAN": {"rho_lambda_1e-16_ohm_m2": {"along a": 293.0, "along b": 527.0, "along c": 2460.0, "mean": 525.0}, "mean_speed_1e5_m_s": 3.91, "ballistic_conductance_1e15_S_m2": {"(001)": 0.00374, "(100)": 0.021, "(010)": 0.0152, "(110)": 0.0148, "(101)": 0.0157, "(011)": 0.0139, "(111)": 0.0138}}, "PBEsol": {"rho_lambda_1e-16_ohm_m2": {"along a": 75.4, "along b": 134.0, "along c": 708.0, "mean": 135.0}, "mean_speed_1e5_m_s": 5.25, "ballistic_conductance_1e15_S_m2": {"(001)": 0.0135, "(100)": 0.082, "(010)": 0.0601, "(110)": 0.0577, "(101)": 0.0607, "(011)": 0.0547, "(111)": 0.0535}}, "LAK": {"rho_lambda_1e-16_ohm_m2": {"along a": 363.0, "along b": 645.0, "along c": 2940.0, "mean": 645.0}, "mean_speed_1e5_m_s": 3.84, "ballistic_conductance_1e15_S_m2": {"(001)": 0.00312, "(100)": 0.017, "(010)": 0.0124, "(110)": 0.0121, "(101)": 0.0127, "(011)": 0.0114, "(111)": 0.0112}}, "HSE06": {"rho_lambda_1e-16_ohm_m2": {"along a": 535.0, "along b": 959.0, "along c": 3990.0, "mean": 949.0}, "mean_speed_1e5_m_s": 3.79, "ballistic_conductance_1e15_S_m2": {"(001)": 0.00226, "(100)": 0.0115, "(010)": 0.00835, "(110)": 0.0082, "(101)": 0.00865, "(011)": 0.00765, "(111)": 0.00763}}, "r²SCAN with spin–orbit coupling": {"rho_lambda_1e-16_ohm_m2": {"along a": 245.0, "along b": 422.0, "along c": 2050.0, "mean": 432.0}, "mean_speed_1e5_m_s": 3.96, "ballistic_conductance_1e15_S_m2": {"(001)": 0.00456, "(100)": 0.0253, "(010)": 0.0187, "(110)": 0.0182, "(101)": 0.0189, "(011)": 0.0171, "(111)": 0.0169}}}, "at_0_K": {"Hall_coefficient_1e-10_m3_C": {"r²SCAN": {"equal_mean_free_paths": {"field along a": -1830.0, "field along b": -700.0, "field along c": 2350.0, "mean": -57.6}, "equal_relaxation_times": {"field along a": -2300.0, "field along b": -892.0, "field along c": 243.0, "mean": -981.0}}, "PBEsol": {"equal_mean_free_paths": {"field along a": -159.0, "field along b": -82.5, "field along c": 96.9, "mean": -48.1}, "equal_relaxation_times": {"field along a": -135.0, "field along b": -64.8, "field along c": 15.8, "mean": -61.2}}, "LAK": {"equal_mean_free_paths": {"field along a": -3120.0, "field along b": -144.0, "field along c": 4380.0, "mean": 372.0}, "equal_relaxation_times": {"field along a": -4380.0, "field along b": -1580.0, "field along c": 590.0, "mean": -1790.0}}, "HSE06": {"equal_mean_free_paths": {"field along a": -66500.0, "field along b": -4180.0, "field along c": 127000.0, "mean": 18900.0}, "equal_relaxation_times": {"field along a": -111000.0, "field along b": -26000.0, "field along c": 9080.0, "mean": -42600.0}}, "r²SCAN with spin–orbit coupling": {"equal_mean_free_paths": {"field along a": -915.0, "field along b": -423.0, "field along c": 892.0, "mean": -149.0}, "equal_relaxation_times": {"field along a": -1120.0, "field along b": -538.0, "field along c": -400.0, "mean": -686.0}}}, "largest_change_of_a_component_with_finer_meshes_and_sheets_in_r²SCAN": {"equal_mean_free_paths": {"1e-10_m3_C": 21.0, "percent_of_the_largest_component": 0.9}, "equal_relaxation_times": {"1e-10_m3_C": 18.0, "percent_of_the_largest_component": 0.8}}}, "copper_calculated_likewise": {"Hall_coefficient_at_295_K_1e-10_m3_C": {"with_the_phonons'_scattering": {"r²SCAN": -0.399, "PBEsol": -0.389, "RPBE": -0.477}, "equal_mean_free_paths": {"r²SCAN": -0.357, "PBEsol": -0.358, "LAK": -0.35, "HSE06": -0.375}, "equal_relaxation_times": {"r²SCAN": -0.452, "PBEsol": -0.453, "LAK": -0.444, "HSE06": -0.472}}, "transverse_magnetoresistance_at_100_T_nm_percent": {"r²SCAN": 0.027, "PBEsol": 0.027, "LAK": 0.027, "HSE06": 0.028}}, "structure_in_r²SCAN": {"conventional_cell": {"lengths_A": [9.2387, 4.576, 9.2581], "angles_deg": [90.0, 90.0, 90.0]}, "primitive_vectors_A": [[9.2387, 0.0, 0.0], [0.0, 4.576, 0.0], [0.0, 0.0, 9.2581]], "fractional_sites": [["La", 0.0, 0.0, 0.0004], ["La", 0.5, 0.0, 0.0004], ["La", 0.25, 0.4736, 0.4525], ["La", 0.75, 0.5264, 0.4525], ["Te", 0.0, 0.0, 0.3594], ["Te", 0.5, 0.0, 0.3594], ["Te", 0.0, 0.5, 0.728], ["Te", 0.5, 0.5, 0.728], ["Te", 0.25, 0.4932, 0.0936], ["Te", 0.75, 0.5068, 0.0936], ["Te", 0.25, 0.9354, 0.7261], ["Te", 0.75, 0.0646, 0.7261]]}, "notes_on_the_results": {"doubts": ["In r²SCAN, LAK, HSE06 and r²SCAN with spin–orbit coupling its Fermi surface is small, so a slight shift of its bands or slight doping could change these values greatly.", "In r²SCAN its ρλ differs 8.4-fold between directions, so a polycrystal's Hall coefficient can lie far from this mean."]}, "run_times": ["r²SCAN relaxation of the crystal, with a search for lower electronic states, in our DFT code (12 atoms): 370 s on 32 vCPUs (AMD EPYC).", "r²SCAN Fermi sheets at 295 K, with their orbits in a magnetic field, in our DFT code (12 atoms): 788 s on 16 vCPUs (AMD EPYC).", "r²SCAN Fermi sheets at 0 K, with their orbits in a magnetic field, in our DFT code, 2 runs (12 atoms): 97 to 190 s each on 16 vCPUs (Intel Xeon).", "PBEsol Fermi sheets at 295 K, with their orbits in a magnetic field, in our DFT code, in which at least one calculation stopped for want of memory: 103 s on 16 vCPUs (AMD EPYC).", "PBEsol Fermi sheets at 295 K, with their orbits in a magnetic field, in our DFT code (12 atoms): 94 s on 16 vCPUs (Intel Xeon).", "PBEsol Fermi sheets at 0 K, with their orbits in a magnetic field, in our DFT code (12 atoms): 85 s on 16 vCPUs (Intel Xeon).", "LAK Fermi sheets at 295 K, with their orbits in a magnetic field, in our DFT code (12 atoms): 362 s on 16 vCPUs (AMD EPYC).", "LAK Fermi sheets at 0 K, with their orbits in a magnetic field, in our DFT code (12 atoms): 137 s on 16 vCPUs (Intel Xeon).", "HSE06 Fermi sheets at 295 K, with their orbits in a magnetic field, in our DFT code (12 atoms): 540 s on 16 vCPUs (AMD EPYC).", "HSE06 Fermi sheets at 0 K, with their orbits in a magnetic field, in our DFT code (12 atoms): 218 s on 16 vCPUs (AMD EPYC).", "r²SCAN with spin–orbit coupling Fermi sheets at 295 K, with their orbits in a magnetic field, in our DFT code, in which at least one calculation stopped for want of memory: 560 s on 16 vCPUs (Intel Xeon).", "r²SCAN with spin–orbit coupling Fermi sheets at 295 K, with their orbits in a magnetic field, in our DFT code (12 atoms): 443 s on 16 vCPUs (Intel Xeon).", "r²SCAN with spin–orbit coupling Fermi sheets at 0 K, with their orbits in a magnetic field, in our DFT code (12 atoms): 508 s on 16 vCPUs (AMD EPYC 9755).", "r²SCAN Fermi sheets at 295 K, for the sum over their triangles, in our DFT code (12 atoms): 381 s on 16 vCPUs (AMD EPYC).", "PBEsol Fermi sheets at 295 K, for the sum over their triangles, in our DFT code (12 atoms): 1,197 s on 16 vCPUs (Intel Xeon).", "LAK Fermi sheets at 295 K, for the sum over their triangles, in our DFT code (12 atoms): 711 s on 16 vCPUs (Intel Xeon).", "HSE06 Fermi sheets at 295 K, for the sum over their triangles, in our DFT code (12 atoms): 1,833 s on 16 vCPUs (Intel Xeon).", "r²SCAN with spin–orbit coupling Fermi sheets at 295 K, for the sum over their triangles, in our DFT code, in which at least one calculation stopped for want of memory: 332 s on 16 vCPUs (AMD EPYC).", "r²SCAN with spin–orbit coupling Fermi sheets at 295 K, for the sum over their triangles, in our DFT code (12 atoms): 1,886 s on 32 vCPUs (Intel Xeon).", "r²SCAN Fermi sheets at 0 K, for the sum over their triangles, in our DFT code (12 atoms): 108 s on 16 vCPUs (AMD EPYC)."]}